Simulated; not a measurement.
{"formula": "CrSn2", "space_group": "Fddd", "property": "Bader charges", "method": {"name": "r²SCAN, with Bader's analysis of the density", "program": "our DFT code", "known_error": "In our tests on over 100 crystals, our DFT code's and VASP's mean charges of an element differed by 0.01 e in the median, and by about 0.3 e at most, in perchlorates, where our DFT code's match a calculation with all the electrons."}, "notes": ["A Bader charge is not an oxidation state: in a salt it's usually smaller, and in an alloy it also counts how the atoms share the space.", "Our own script averages the atoms' charges, and gives any maximum of the density on a bond between two like atoms of a non-metal or metalloid to those atoms.", "Electrons between the atoms, as in an electride, count as an atom's unless the density has a maximum there.", "The values leave out spin–orbit coupling.", "The remaining notes are on the crystal's structure and ground state.", "A real form can lie above another if it is made at high pressure or temperature. DFT can also misrank two forms, as r²SCAN puts rutile above anatase, and hcp Co above bcc.", "r²SCAN puts the magnetic metals Cr, Fe and Co too low in energy beside many of their compounds, so one that has been made can seem unstable, most of all where that element is among its competing phases. r²SCAN puts grey tin, the reference for Sn, about 0.1 eV per atom too far below white tin, the metal (against the real difference in Mehl et al., arXiv:2010.07168). So a metal's formation energy can be about 0.1 eV too high for each Sn atom, as our fit to measured intermetallics also finds, with a wide scatter. That changes its energy above the hull only where elemental Sn is a competing phase.", "r²SCAN can give a metal moments that are too large, or that the real one lacks, and can choose the wrong order.", "r²SCAN's large moments on Cr made several metals' volumes over 5% too large in our tests."], "caution": "The crystal's structure or ground state is in some doubt; see the notes after the results.", "structure": {"origin_choice": 2, "cell": {"a": 5.62, "b": 9.803, "c": 18.782}, "sites": [["Cr", "16g", 0.125, 0.125, 0.2527], ["Sn", "16f", 0.125, 0.2907, 0.125], ["Sn", "16g", 0.125, 0.125, 0.5418]], "relaxed_in": "r²SCAN", "starting_structure": "a measured one from the Crystallography Open Database"}, "values": {"mean_charges_e": {"Cr": 0.43, "Sn": -0.21}, "mean_basin_volumes_Å3": {"Cr": 13.9, "Sn": 25.4}}, "ground_state": {"method": "r²SCAN", "program": "our DFT code", "energy_above_hull_meV_per_atom": 119, "magnetic_order": "antiferromagnetic"}, "notes_on_the_results": {"notes": ["The remaining notes are on the crystal's structure and ground state.", "Its volume ends 10% larger than in the measured structure from which it began, which is beyond the usual error.", "Another structure of this formula, one built by analogy in space group I4/mcm, lies 41 meV per atom below the crystal.", "In its magnetic order, a distortion strains the crystal by up to 0.9% and shifts atoms by up to 0.09 Å, which is averaged out in the structure that is given."]}, "run_times": {"this_property": ["Our DFT code, r²SCAN single point with Bader charges (24 atoms, 180 k-points, spin-polarised): 2.0 min on 16 vCPUs (AMD EPYC)."]}}